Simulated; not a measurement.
{"formula": "Y6GaAl5", "space_group": "Cmmm", "property": "relaxed structure and formation energy", "method": {"name": "r²SCAN", "program": "dft", "known_error": "On alloys and other crystals with few anions or none in our tests, it missed measured formation enthalpies by 0.05 eV per atom and volumes by 1.5% on average. Its competing phases and elements may have used any of our builds. Put on one zero, their energies agreed within 0.13 meV per atom in nine of ten, but about one magnetic run in fifty ended in another state."}, "notes": ["A learned potential took the relaxation's first steps, and DFT finished it. No distortion of lower symmetry was looked for, except any that an order of spins or orbitals brings, so the crystal may be unstable against one.", "The hull is built from a list of measured and predicted phases of these elements, in the same method. Most of those were relaxed by a learned potential and then loosely by DFT, which in a few left the potential's cell as it was.", "In our tests the cohesive energies of 22 transition metals missed by 0.4 eV per atom on average, and a compound carries its elements' errors in proportion.", "The states at the Fermi level are averaged over about 0.1 eV.", "A label such as Y1 counts that element's sites, in the structure's order.", "The formation energy is relative to hcp Y (ferromagnetic in r²SCAN, unlike the real metal; the moments lower that metal by about 40 meV per Y atom), α-Ga and fcc Al.", "Our list of phases has no other structure of this formula, so none was compared."], "values": {"formation_energy_eV_per_atom": -0.469, "energy_above_hull_meV_per_atom": 59, "cohesive_energy_eV_per_atom": 4.26, "band_gap_eV": 0.0, "states_at_fermi_level_per_eV_per_atom": 0.33, "unenhanced_sommerfeld_coefficient_mJ_per_K2_per_mol_of_atoms": 0.79, "density_g_per_cm3": 4.39, "volume_Å3_per_atom": 23.24, "magnetic_order": "none", "dimensions_of_bonding": 3, "is_polar": false, "nearest_neighbours_Å": {"Y–Al": 3.09, "Y–Ga": 3.09}, "neighbours": {"Y1": "2 Ga at 3.10 Å, 6 Al (2 at 3.13 and 4 at 3.14 Å) and 6 Y (1 at 3.55, 4 at 3.57 and 1 at 3.66 Å)", "Y2": "1 Ga at 3.09 Å, 7 Al at 3.09 to 3.13 Å and 6 Y (2 at 3.57, 2 at 3.60 and 2 at 3.63 Å)", "Ga": "8 Y (4 at 3.09 and 4 at 3.10 Å) [cube]", "Al1": "8 Y (4 at 3.09 and 4 at 3.13 Å) [cube]", "Al2": "8 Y (2 at 3.10, 4 at 3.11 and 2 at 3.14 Å)", "Al3": "8 Y (4 at 3.11, 2 at 3.13 and 2 at 3.14 Å)"}, "shortest_distances_of_other_pairs_Å": {"Al–Al": 3.53, "Ga–Al": 3.6}, "lowest_mixture_of_other_formulas": [{"formula": "YAl", "space_group": "Pbcm", "share_of_atoms": 0.667, "formation_energy_eV_per_atom": -0.479, "structure_is_by_analogy": true}, {"formula": "Y3Ga2", "space_group": "I4/mcm", "share_of_atoms": 0.208, "formation_energy_eV_per_atom": -0.653, "structure_is_from": "the Materials Project"}, {"formula": "YAl2", "space_group": "Fd-3m", "share_of_atoms": 0.125, "formation_energy_eV_per_atom": -0.581, "structure_is_from": "the Materials Project"}], "energy_above_that_mixture_meV_per_atom": 59}, "structure": {"cell": {"a": 5.079, "b": 15.245, "c": 7.203}, "sites": [["Y", "4k", 0, 0, 0.2463], ["Y", "8n", 0, 0.3352, 0.2498], ["Ga", "2b", 0.5, 0, 0], ["Al", "2c", 0.5, 0, 0.5], ["Al", "4i", 0, 0.1698, 0], ["Al", "4j", 0, 0.1673, 0.5]], "relaxed_in": "r²SCAN", "before_relaxation": {"source": "a calculated one from the Alexandria database", "space_group": "Cmmm", "cell": {"a": 5.086, "b": 15.273, "c": 7.237}, "sites": [["Y", "4k", 0, 0, 0.2469], ["Y", "8n", 0, 0.3347, 0.2498], ["Ga", "2b", 0.5, 0, 0], ["Al", "2c", 0.5, 0, 0.5], ["Al", "4i", 0, 0.1691, 0], ["Al", "4j", 0, 0.1671, 0.5]]}}, "notes_on_the_results": {"notes": ["The relaxed crystal is itself among the listed phases, one from Alexandria.", "No lower state came from starting with parallel spins."]}, "run_times": {"relaxation_and_ground_state": ["The learned potential PET-MAD, first guess at the structure, which DFT may not use (12 atoms): 17 s on 4 vCPUs (AMD EPYC).", "r²SCAN single point, 4 runs (12 atoms): from 10 s (144 k-points, light settings) to 20 s (144 k-points, spin-polarised, light settings) on 4 vCPUs (AMD EPYC), summing to 66 s.", "r²SCAN single point (12 atoms, 320 k-points): 9 s on 16 vCPUs (AMD EPYC).", "r²SCAN relaxation (12 atoms, 144 k-points, 4 steps): 10 s on 16 vCPUs (AMD EPYC).", "r²SCAN single point with band energies (12 atoms, 160 k-points, bands at 152 k-points): 11 s on 16 vCPUs (AMD EPYC).", "Together these used 14 vCPU-minutes."]}}